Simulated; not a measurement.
{"formula": "Dy3SnC", "space_group": "Pm-3m", "property": "phonon-limited electrical resistivity", "method": {"name": "Harmonic phonons and their coupling to the electrons by linear response in r²SCAN, without spin–orbit coupling, and then the Boltzmann equation, whose result our own script scales to the converged plasma energy", "program": "our DFT code", "known_error": "In our tests it gave 0.35 to 1.6 times the measured resistivities of 37 compounds, and typically 0.85 times, but no crystal in those tests has 4f moments."}, "notes": ["The mesh of phonons stands for a supercell 15 Å wide. The electrons' smearing of 0.4 eV, with which the phonons were calculated, can hide a weak charge-density wave. For the sums over the Fermi surface, the phonons and their coupling were interpolated onto a much denser mesh.", "The wire is a square one along an edge of the cubic cell, whose walls scatter every electron diffusely. Wires in other directions may differ: in our two tests on cubic metals, they gave up to 7% more in NiAl, and about twice as much in ReO₃.", "The 4f moments of Dy, which would scatter the carriers too, are left out.", "In our tests on 20 superconductors, λ in r²SCAN was typically 1.5 times the value inferred from experiment.", "The remaining notes are on the crystal's structure and ground state.", "Dy is calculated as trivalent, with its 4f electrons held in the core, so their moment and levels are left out. Its PAW file is pslibrary's, regenerated with an added f projector that was set by agreement with VASP.", "The ground state's values with spin–orbit coupling are our DFT code's without it, plus the changes that VASP finds in r²SCAN, since our DFT code can't add it with our PAW files that hold 4f electrons in the core."], "caution": "Some of these results are doubtful; see the notes after them.", "values": {"resistivity_300K_microohm_cm": 33, "resistivity_rise_300K_percent_per_K": 0.37, "resistivity_77K_microohm_cm": 6.1, "resistivity_of_8nm_wire_along_best_of_three_axes_300K_microohm_cm": 67, "current_weighted_mean_free_path_300K_nm": 6.9, "drude_lifetime_300K_fs": 14, "electronic_thermal_conductivity_by_wiedemann_franz_300K_W_per_m_K": 22, "plasma_energy_eV": 3.3, "root_mean_square_fermi_speed_1e6_m_per_s": 0.49, "states_of_both_spins_at_fermi_level_per_eV_per_atom": 0.4, "electron_phonon_coupling_lambda": 0.29, "transport_electron_phonon_coupling": 0.33, "phonon_energy_below_which_half_of_the_transport_coupling_lies_meV": 12, "phonon_energy_below_which_half_of_the_resistivity_at_77K_lies_meV": 11}, "structure": {"cell": {"a": 4.87}, "sites": [["Dy", "3c", 0, 0.5, 0.5], ["Sn", "1a", 0, 0, 0], ["C", "1b", 0.5, 0.5, 0.5]], "relaxed_in": "r²SCAN", "starting_structure": "a calculated one from the Materials Project"}, "ground_state": {"method": "r²SCAN", "program": "our DFT code", "energy_above_hull_meV_per_atom": 0, "magnetic_order_without_4f_moments": "none"}, "notes_on_the_results": {"notes": ["In μΩ cm, the resistivity is 1207 times the transport coupling, λ_tr, over the square of the plasma energy in eV, times 0.94 for how fully 300 K excites the phonons, and times 0.97 for the rest: the current favours the states that scatter least, and the bands change within kT of the Fermi level. The rise with temperature and the value at 77 K are by Ziman's formula, which at 77 K lay 10 to 80% above the full Boltzmann equation in our tests.", "The mean free path isn't scaled to the converged plasma energy, and its convergence with the mesh for the Fermi surface wasn't checked. With an eighth of the points on the mesh for the Fermi surface, the resistivity comes out within 1%, and the wire's differs by under 1%. The full mesh's density of states is within 3% of the converged one. The phonons' own mesh wasn't refined. The phonons were calculated directly at none of the wavevectors that would double the primitive cell, so an instability there could be missed."]}, "run_times": {"this_property": ["Our DFT code, r²SCAN single point, 2 runs (5 atoms): 13 s (5×5×5 k-mesh) and 19 s (686 k-points) on 4 vCPUs (Intel Xeon).", "Our DFT code, r²SCAN relaxation (5 atoms, 500 k-points, 2 steps): 10 s on 4 vCPUs (Intel Xeon).", "Our DFT code, r²SCAN DFPT electron–phonon coupling with its ground state, Boltzmann resistivity and Eliashberg equations (5 atoms, 6×6×6 k-mesh, 3×3×3 q-mesh, 18×18×18 fine k- and q-mesh): 11 min on 16 vCPUs (Intel Xeon).", "Together these used 3.1 vCPU-hours."]}}